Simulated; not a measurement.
{"formula": "SrPd(SO4)2", "space_group": "R-3", "property": "altermagnetism and spin splitting", "method": {"name": "r²SCAN", "program": "dft", "known_error": "Its classing of a given order agreed with a second analysis for all 137 antiferromagnets in our tests, so it is as sure as the calculated order and structure."}, "notes": ["These values belong to the calculated collinear order, which may well not be the real one, and another order would have others.", "The remaining notes are on the crystal's structure and ground state.", "r²SCAN can choose the wrong magnetic order, or give one to a crystal that really has none."], "caution": "The crystal's structure or ground state is in some doubt; see the notes after the results.", "values": {"is_altermagnet": false, "largest_spin_moment_within_a_sphere_μB": 1.41}, "structure": {"cell": {"a": 4.862, "c": 21.516}, "sites": [["Sr", "3a", 0, 0, 0], ["Pd", "3b", 0, 0, 0.5], ["S", "6c", 0, 0, 0.2504], ["O", "6c", 0, 0, 0.3193], ["O", "18f", 0.0142, 0.2971, 0.7707]], "relaxed_in": "r²SCAN", "starting_structure": "a calculated one from the Alexandria database"}, "ground_state": {"method": "r²SCAN", "program": "dft", "energy_above_hull_meV_per_atom": 39, "magnetic_order": "antiferromagnetic"}, "notes_on_the_results": {"notes": ["In the calculated order, spins are opposed in 2/3 of the Pd–Pd pairs at 4.86 Å. The real crystal's pattern can be another.", "It isn't an altermagnet, since a translation takes one spin's atoms to the other's, which makes the two spins' bands the same at every k-point. None of the orders that were searched is one.", "The remaining notes are on the crystal's structure and ground state.", "Without a U, the gap in r²SCAN of a compound with moments on an open d shell can be several times too narrow."]}}